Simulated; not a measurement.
{"formula": "Sc4InGaC2", "space_group": "P-6m2", "property": "relaxed structure and formation energy", "method": {"name": "r²SCAN", "program": "dft", "known_error": "On alloys and other crystals with few anions or none in our tests, it missed measured formation enthalpies by 0.05 eV per atom and volumes by 1.5% on average. Its competing phases and elements may have used any of our builds. Put on one zero, their energies agreed within 0.13 meV per atom in nine of ten, but about one magnetic run in fifty ended in another state."}, "notes": ["A learned potential took the relaxation's first steps, and DFT finished it. No distortion of lower symmetry was looked for, except any that an order of spins or orbitals brings, so the crystal may be unstable against one.", "The hull is built from a list of measured and predicted phases of these elements, in the same method. Most of those were relaxed by a learned potential and then loosely by DFT, which in a few left the potential's cell as it was.", "In our tests the cohesive energies of 22 transition metals missed by 0.4 eV per atom on average, and a compound carries its elements' errors in proportion.", "The states at the Fermi level are averaged over about 0.1 eV.", "A label such as Sc1 counts that element's sites, in the structure's order.", "Our list of phases has no other structure of this formula, so none was compared."], "values": {"formation_energy_eV_per_atom": -0.653, "energy_above_hull_meV_per_atom": 52, "cohesive_energy_eV_per_atom": 5.23, "band_gap_eV": 0.0, "states_at_fermi_level_per_eV_per_atom": 0.37, "unenhanced_sommerfeld_coefficient_mJ_per_K2_per_mol_of_atoms": 0.87, "density_g_per_cm3": 4.51, "volume_Å3_per_atom": 17.89, "magnetic_order": "none", "dimensions_of_bonding": 3, "is_polar": false, "nearest_neighbours_Å": {"Sc–C": 2.26, "Sc–Ga": 3.05, "Sc–In": 3.28}, "neighbours": {"Sc1": "3 C at 2.30 Å, 3 Ga at 3.05 Å and 9 Sc (3 at 3.12 and 6 at 3.32 Å)", "Sc2": "3 C at 2.26 Å, 9 Sc (3 at 3.12 and 6 at 3.32 Å) and 3 In at 3.28 Å", "In": "6 Sc at 3.28 Å and 6 In at 3.32 Å [anticuboctahedron]", "Ga": "6 Sc at 3.05 Å and 6 Ga at 3.32 Å [anticuboctahedron]", "C": "6 Sc (3 at 2.26 and 3 at 2.30 Å) [CSc₆ octahedron, angles 86 to 94°]"}, "lowest_mixture_of_other_formulas": [{"formula": "Sc3InC", "space_group": "Pm-3m", "share_of_atoms": 0.625, "formation_energy_eV_per_atom": -0.812, "structure_is_from": "the Materials Project"}, {"formula": "ScGa2", "space_group": "Imma", "share_of_atoms": 0.188, "formation_energy_eV_per_atom": -0.624, "structure_is_from": "the Materials Project"}, {"formula": "Sc3C4", "space_group": "P4/mnc", "share_of_atoms": 0.146, "formation_energy_eV_per_atom": -0.554, "structure_is_from": "the Materials Project"}, {"formula": "C", "share_of_atoms": 0.042}], "energy_above_that_mixture_meV_per_atom": 52}, "structure": {"cell": {"a": 3.322, "c": 14.976}, "sites": [["Sc", "2g", 0, 0, 0.3416], ["Sc", "2h", "1/3", "2/3", 0.1773], ["In", "1a", 0, 0, 0], ["Ga", "1d", "1/3", "2/3", 0.5], ["C", "2i", "2/3", "1/3", 0.2574]], "relaxed_in": "r²SCAN", "before_relaxation": {"source": "a calculated one from the Open Quantum Materials Database", "space_group": "P-6m2", "cell": {"a": 3.329, "c": 15.011}, "sites": [["Sc", "2g", 0, 0, 0.3409], ["Sc", "2h", "1/3", "2/3", 0.1764], ["In", "1a", 0, 0, 0], ["Ga", "1d", "1/3", "2/3", 0.5], ["C", "2i", "2/3", "1/3", 0.2567]]}}, "notes_on_the_results": {"notes": ["Through its 3 C, each Sc shares edges with 3 Sc, and corners with 9 Sc (Sc–C–Sc 93 to 179°). That count leaves out In and Ga.", "The formation energy is relative to hcp Sc (ferromagnetic in r²SCAN, unlike the real metal; the moments lower that metal by about 40 meV per Sc atom), tetragonal In, α-Ga and graphite.", "No lower state came from starting with parallel spins. The first, coarse run had moments, which died in the relaxation."]}, "run_times": {"relaxation_and_ground_state": ["The learned potential PET-MAD, first guess at the structure, which DFT may not use (8 atoms): 13 s on 4 vCPUs (AMD EPYC).", "r²SCAN single point, 5 runs (8 atoms): from 10 s (363 k-points, light settings) to 20 s (363 k-points, spin-polarised, light settings) on 4 vCPUs (AMD EPYC), summing to 76 s.", "r²SCAN relaxation, 2 runs (8 atoms, 363 k-points, spin-polarised, 6 steps): 17 to 19 s each on 16 vCPUs (AMD EPYC).", "r²SCAN single point with band energies (8 atoms, 432 k-points, bands at 150 k-points): 20 s on 4 vCPUs (AMD EPYC).", "Together these used 17 vCPU-minutes."]}}